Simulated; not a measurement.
{"formula": "TiRu3O8", "space_group": "Immm", "property": "a calculation that gave no result", "of": {"calculation": "a search for hops in a learned potential", "settings": {"ion": "O", "by": "interstitial"}}, "method": {"name": "a search for hops in a learned potential, for the crystal as relaxed in r²SCAN", "program": "UPET 0.3.1, and the DFT code"}, "notes": ["The remaining notes are on the crystal's structure and ground state.", "Without a U, r²SCAN can turn an insulating oxide or halide with moments into a metal.", "r²SCAN can give a metal moments that are too large, or that the real one lacks, and can choose the wrong order."], "caution": "The crystal's structure or ground state is in some doubt; see the notes after the results.", "structure": {"cell": {"a": 5.901, "b": 6.562, "c": 6.548}, "sites": [["Ti", "2a", 0, 0, 0], ["Ru", "2b", 0, 0.5, 0.5], ["Ru", "4f", 0.2579, 0.5, 0], ["O", "4g", 0, 0.3082, 0], ["O", "4h", 0, 0.2101, 0.5], ["O", "8m", 0.2402, 0, 0.2002]], "relaxed_in": "r²SCAN", "starting_structure": "an ordered model of a disordered alloy, made by putting other elements into a structure from the Materials Project or the Crystallography Open Database and relaxing it with the learned potential PET-OMat"}, "ground_state": {"method": "r²SCAN", "program": "dft", "energy_above_hull_meV_per_atom": 43, "magnetic_order": "antiferromagnetic", "kind_of_order_is_decided_in_this_method": false}, "notes_on_the_results": {"notes": ["No barrier is given for interstitial O, since the search in the learned potential failed to reach the saddle of a hop that may decide the barrier. So DFT had no sound path to calculate. The search ran in the learned potential PET-OMat, in a supercell of 48 atoms that repeats every 8.8 Å, with the crystal's lattice held. The interstitial and its saddles were then relaxed again in a cell of 288 atoms (15.0 Å), whose energies are given. In PET-OMat the perfect supercell is slightly unstable: relaxed from small random shifts, its atoms end up to 0.12 Å from their sites, and its energy falls by 2.2 meV per atom, or 0.11 eV in all. The hops are those of the distorted supercell, with one of each kind standing for the rest. The interstitial can rest in several forms. Form A is at (0.30, 0.42, 0.25), with 1 Ru at 1.94 Å, 1 Ti at 2.10 Å and 1 O at 1.42 Å. Form B, which is 0.23 eV higher, is at (0.23, 0.39, 0.35), with 1 Ru at 1.95 Å, 1 Ti at 2.02 Å and 1 O at 1.42 Å. Form C, which is 0.02 eV higher, is at (0.09, 0.28, 0.07), with 1 Ru at 1.94 Å, 1 Ti at 2.06 Å and 1 O at 1.42 Å. Form D, which is 0.28 eV higher, is at (0.00, 0.22, 0.13), with 1 Ti at 1.89 Å and 1 O at 1.41 Å. Energies are counted from the interstitial's lowest form. The interstitial's lowest hops are one from form C to form C, of 0.70 Å, with its saddle at 0.40 eV; one from form C to form D, of 1.05 Å in the bc plane, at 0.46 eV (0.23 in the smaller cell); one from form C to form B, in which 2 atoms move together, by 2.24 and 0.79 Å, at 0.73 eV in the smaller cell; one from form A to form B, in which 2 atoms move together, by 2.66 and 0.79 Å, at 0.91 eV in the smaller cell; one from form A to form B, of 2.42 Å, at 1.29 eV. A saddle that is given only for the smaller cell couldn't be followed into the larger. Of 40 candidate hops, 5 were followed to a saddle. Halfway along, and roughly relaxed by the potential in the smaller cell, 3 hops whose saddles weren't reached lie at 0.00 eV, 0.55 eV and 0.77 eV. The search broke down there, so that is no result. 2 of their bands had their highest images at 27.66 eV and 7.81 eV when given up, which is no result either. Every barrier, place, length and energy here, but the perfect crystal's, comes from structures that the learned potential relaxed and DFT didn't. Fixed settings of the search for hops, unless a run says otherwise: BFGS relaxes the defect's forms to 0.015 eV/Å or for 150 steps, whichever comes first. A band starts with 5 to 9 images between its ends, and has springs of 1 eV/Å² and the improved tangent. FIRE moves it to 0.3 eV/Å or for 25 steps, and then, with its top image climbing and looser limits for the others, to 0.04 eV/Å or for 80 steps. A band that passes a resting place is split there. A top image that hasn't settled is then moved on its own, by BFGS. A hop is given up if its ends relax to other places, if over 0.12 eV/Å is left on its top image, or if an atom jumps over 2.2 Å between images. In a larger cell BFGS relaxes each form and saddle to 0.01 eV/Å or for 110 steps, with a saddle kept from moving along its band. Any band still running 120 minutes into the search is stopped, and so is any relaxation at 180 minutes. Within one search, any second potential only recalculates the energies, with no atom moved, and its figures aren't given here.", "The remaining notes are on the crystal's structure and ground state.", "The magnetic order is undecided, since the lowest states are too close to rank with confidence.", "The ground state leaves out spin–orbit coupling, which is strong on Ru, and can change or remove the moments, and with them the order and any gap."]}, "run_times": {"this_calculation": ["The learned potential PET-OMat, relaxations and nudged elastic bands for an interstitial's hops (49 atoms, at least 5 paths, minima and saddles relaxed again with 289 atoms): 29 min on 16 vCPUs (Intel Xeon)."]}}